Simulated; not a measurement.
{"material": "amorphous SiO₂/largely crystalline HfO₂ with an oxide layer of 50% Al and 50% Zr", "family": "dipole layers between amorphous silica and largely crystalline hafnia", "design": {"dopant": "Al", "codopant": "Zr", "share": 50}, "added_cations_1e14_per_cm2": {"Al": 3.63, "Zr": 3.63}, "method": "Learned potentials made this structure. NEP89 quenched the two films, and PET-MAD relaxed them, and then, with every mass set to 25 u, melted the middle of the stack at 5000 K, held it at 3200 K for 4.5 ps, cooled it to 1400 K in 9 ps and then to 100 K, and relaxed it. r²SCAN at 500 eV (PAW, Γ point, dipole correction) then relaxed it for up to 12 steps, towards 0.12 eV/Å. Atoms tagged 0 stayed where the potentials put them, and those tagged 2 moved as one body. The undoped stacks' and crystalline oxides' values were calculated beforehand in the DFT code, with the same PAW files. A threshold shift is the vacuum step of a blank, which is the same stack with a layer of HfO₂, less this stack's.", "check_against_measurements": "This method missed its check: for six elements, differences between mean shifts were 0.32 V off, where 0.25 was allowed and predicting no change gives 0.44. That supports a large change's direction, and not its size. The other quantities are unchecked. Measured with Al alone, in other stacks: +40 mV for each 10¹⁴/cm² (Suarez-Segovia et al., IEEE Electron Device Letters), and +0.12 V for 0.56 nm of its oxide (Zheng et al., IEEE Transactions on Electron Devices, 2022). No measured shift was compared for Zr.", "limits": "There is no silicon channel, gate metal or fixed charge, and the layer was put at the interface by hand. The potentials have no explicit long-range electrostatics. PET-MAD's energies favour large dipoles more than r²SCAN's do, so it probably exaggerates differences between layers. The slab's free faces can set its gap. The melt's height is fixed by an assumed volume for each oxide, which the added thickness mostly repeats.", "note": "This is one small glass. Its step scatters from glass to glass by 0.6 to 1.2 V, depending on the layer, so only the mean of many is a prediction. A state's shares are as the DFT code divides it among the atoms, and another division would give other shares.", "zero_of_the_shifts": "The blank only adds HfO₂ to HfO₂, which should shift nothing, yet its vacuum step lies 0.26 ± 0.05 V from that of the stack with no layer, for an unknown cause. So the zero of these shifts is unsure by about that much, and those from the blank were mostly more negative than the measured ones.", "threshold_shift_of_all_cells_V": {"mean": 0.092, "standard_error": 0.076, "cells": 128, "mean_from_the_stack_with_no_layer": 0.357}, "r2SCAN": {"vacuum_step_hafnia_less_silica_eV": -1.634, "slab_gap_eV": 4.383, "highest_filled_state_shares": {"O": 0.95, "Si": 0.0, "Hf": 0.04, "Zr": 0.01, "Al": 0.01}, "lowest_empty_state_shares": {"O": 0.39, "Si": 0.0, "Hf": 0.51, "Zr": 0.1, "Al": 0.0}, "threshold_shift_V": -0.068, "largest_force_left_eV_per_angstrom": 0.073, "dopants": {"Al": {"effective_coordination_number": 4.23, "oxygen_bond_angstrom": 1.802, "share_of_its_oxygens_on_Si": 0.53, "share_of_its_oxygens_on_Hf": 0.53}, "Zr": {"effective_coordination_number": 4.36, "oxygen_bond_angstrom": 2.013, "share_of_its_oxygens_on_Si": 0.35, "share_of_its_oxygens_on_Hf": 0.53}}, "Si_O_Si_bridges": 41, "oxygens_on_one_Si": 14, "O_O_bonds": 0}, "structure_from_the_learned_potentials": {"cell_angstrom": [10.5, 10.5, 29.0], "elements": "O O O O O Si Si Si Si O Si Si O O O O O O O O Si Si O O Si Si O O O O Si O O Si Si O O Si O O Si Si Si Si O Si O O O O O O Si Si O O O Si O O O O O Si O O O O O Si O O Hf O Hf Hf Hf Hf O O O O O O O O O O O Hf O O O O O O O O O O O O O O Hf Hf Hf O O O O O Hf Hf Hf O O O O O Hf Hf Hf Hf Hf Hf O Hf O Hf Hf O O O O O Hf Hf O O Hf O O O Zr O Zr O O O Zr O Al O O O O Al Al O O O Al O O Zr", "tags": "0110100111100100111001010110001111000011111110111000011100000000001110012211112111212112212221211212122112122121212112121221222211221111212221121111111111111111111111", "positions_angstrom": [[1.5, 6.109, 8.703], [8.843, 5.162, 15.064], [0.312, 9.777, 11.49], [9.453, 1.032, 5.376], [3.525, 7.54, 12.593], [4.208, 8.184, 6.381], [9.647, 2.476, 6.171], [9.915, 8.389, 11.608], [3.486, 7.329, 14.175], [3.805, 9.381, 10.682], [7.927, 5.009, 9.508], [3.072, 6.487, 8.57], [7.533, 4.379, 8.073], [2.529, 8.5, 14.735], [8.498, 3.562, 5.758], [2.8, 2.696, 7.695], [1.886, 1.11, 9.845], [0.36, 1.957, 11.65], [5.942, 9.307, 13.85], [9.347, 2.106, 7.734], [7.524, 4.675, 6.486], [0.84, 2.786, 12.938], [7.769, 8.031, 7.815], [2.294, 3.45, 12.778], [6.704, 9.218, 7.845], [10.491, 6.557, 9.026], [8.277, 8.489, 11.311], [3.265, 4.152, 5.611], [8.193, 6.123, 6.102], [9.105, 8.671, 5.575], [0.467, 0.709, 10.644], [5.148, 4.564, 12.471], [9.552, 0.648, 9.804], [6.75, 4.6, 12.212], [9.963, 10.041, 5.888], [0.976, 9.902, 5.368], [5.645, 8.907, 6.66], [2.952, 1.328, 8.56], [5.863, 0.548, 11.08], [0.749, 1.722, 14.182], [7.199, 7.272, 11.215], [4.145, 7.855, 11.146], [8.855, 3.773, 14.211], [4.513, 2.069, 15.208], [10.48, 7.496, 10.35], [2.338, 2.895, 6.139], [7.496, 3.673, 13.313], [3.631, 6.756, 10.08], [7.28, 6.472, 9.806], [3.351, 7.867, 7.734], [0.69, 3.065, 6.007], [9.98, 10.101, 7.51], [4.397, 5.188, 6.249], [4.999, 10.264, 9.992], [5.9, 9.166, 9.223], [7.385, 6.123, 12.378], [5.934, 4.643, 6.046], [2.359, 10.478, 5.983], [3.961, 5.355, 7.818], [3.424, 9.337, 5.561], [2.252, 0.192, 7.616], [2.692, 1.472, 5.389], [4.458, 0.77, 8.824], [8.807, 7.499, 6.708], [10.143, 7.243, 7.571], [4.354, 6.725, 5.634], [10.172, 3.885, 13.265], [9.542, 5.273, 9.388], [7.311, 4.103, 10.727], [9.003, 0.622, 8.291], [7.481, 0.161, 7.862], [0.663, 0.104, 16.113], [4.039, 5.044, 23.203], [5.189, 3.293, 23.628], [8.063, 8.497, 19.308], [6.086, 3.351, 17.957], [0.41, 6.879, 17.636], [0.365, 10.286, 18.369], [10.439, 3.302, 23.632], [1.619, 10.27, 20.001], [6.783, 8.876, 17.806], [2.015, 3.293, 19.769], [2.747, 3.3, 23.579], [2.439, 5.999, 17.47], [5.509, 5.044, 21.814], [9.906, 1.542, 18.042], [0.084, 7.084, 15.779], [5.508, 8.546, 21.811], [10.435, 10.302, 23.627], [5.76, 0.177, 18.195], [7.994, 10.3, 23.577], [8.036, 8.55, 21.62], [5.51, 1.547, 21.809], [9.514, 3.259, 19.895], [2.744, 10.297, 23.574], [7.945, 4.191, 17.654], [7.226, 1.554, 18.024], [2.788, 1.552, 21.619], [4.858, 1.944, 19.044], [2.786, 8.551, 21.615], [5.366, 1.982, 16.546], [5.186, 10.296, 23.624], [5.184, 6.794, 23.626], [4.05, 3.652, 15.03], [6.44, 8.704, 15.675], [1.374, 10.302, 22.101], [3.085, 1.385, 19.552], [8.037, 5.048, 21.622], [10.435, 6.799, 23.628], [3.105, 1.213, 15.378], [7.992, 6.803, 23.577], [7.87, 10.121, 15.685], [6.628, 3.296, 22.102], [8.427, 1.573, 19.58], [1.378, 3.303, 22.103], [4.107, 10.061, 19.29], [7.294, 6.755, 20.036], [8.039, 1.552, 21.621], [9.967, 8.48, 18.392], [7.996, 3.3, 23.579], [2.999, 5.334, 19.401], [4.037, 8.545, 23.2], [9.287, 8.549, 23.205], [8.444, 5.032, 19.449], [6.624, 6.796, 22.103], [9.29, 5.049, 23.206], [2.743, 6.801, 23.57], [4.042, 1.546, 23.203], [1.594, 6.857, 19.914], [4.045, 5.378, 16.279], [6.625, 10.298, 22.102], [0.258, 8.551, 21.815], [1.155, 3.352, 16.476], [6.886, 3.515, 19.892], [1.96, 8.737, 17.784], [6.021, 5.169, 16.534], [9.291, 1.551, 23.206], [3.003, 8.416, 19.583], [0.26, 1.555, 21.816], [2.788, 5.046, 21.617], [1.372, 6.8, 22.099], [10.48, 5.145, 18.599], [2.048, 1.21, 17.857], [0.258, 5.05, 21.813], [6.511, 0.407, 12.936], [4.23, 4.339, 18.11], [2.748, 9.748, 16.181], [5.275, 1.652, 13.876], [9.934, 7.708, 13.089], [4.694, 7.222, 15.324], [0.505, 3.228, 18.324], [7.75, 7.241, 15.388], [1.464, 1.79, 15.821], [8.82, 2.52, 15.224], [8.579, 6.575, 17.901], [6.811, 10.272, 19.957], [3.04, 5.753, 14.331], [3.65, 4.327, 13.363], [9.356, 6.91, 14.566], [4.208, 6.876, 19.544], [5.725, 7.831, 11.415], [8.476, 0.554, 13.137], [7.77, 5.694, 16.528], [9.324, 10.293, 19.743], [4.708, 9.766, 16.572], [9.319, 0.652, 14.888]]}, "structure_after_r2SCAN": {"cell_angstrom": [10.5, 10.5, 29.0], "elements": "O O O O O Si Si Si Si O Si Si O O O O O O O O Si Si O O Si Si O O O O Si O O Si Si O O Si O O Si Si Si Si O Si O O O O O O Si Si O O O Si O O O O O Si O O O O O Si O O Hf O Hf Hf Hf Hf O O O O O O O O O O O Hf O O O O O O O O O O O O O O Hf Hf Hf O O O O O Hf Hf Hf O O O O O Hf Hf Hf Hf Hf Hf O Hf O Hf Hf O O O O O Hf Hf O O Hf O O O Zr O Zr O O O Zr O Al O O O O Al Al O O O Al O O Zr", "tags": "0110100111100100111001010110001111000011111110111000011100000000001110012211112111212112212221211212122112122121212112121221222211221111212221121111111111111111111111", "positions_angstrom": [[1.5, 6.109, 8.703], [9.16, 5.286, 14.966], [0.412, 9.811, 11.408], [9.453, 1.032, 5.376], [3.651, 7.497, 12.542], [4.208, 8.184, 6.381], [9.647, 2.476, 6.171], [10.007, 8.447, 11.55], [3.718, 7.353, 14.122], [3.878, 9.401, 10.707], [8.007, 5.003, 9.487], [3.072, 6.487, 8.57], [7.533, 4.379, 8.073], [2.822, 8.572, 14.668], [8.498, 3.562, 5.758], [2.8, 2.696, 7.695], [1.912, 1.137, 9.831], [0.469, 2.008, 11.629], [6.326, 9.28, 13.698], [9.347, 2.106, 7.734], [7.524, 4.675, 6.486], [1.05, 2.859, 12.86], [7.769, 8.031, 7.815], [2.508, 3.513, 12.681], [6.704, 9.218, 7.845], [10.502, 6.554, 9.005], [8.348, 8.564, 11.329], [3.265, 4.152, 5.611], [8.193, 6.123, 6.102], [9.105, 8.671, 5.575], [0.504, 0.759, 10.619], [5.335, 4.61, 12.415], [9.567, 0.694, 9.806], [6.931, 4.644, 12.198], [9.963, 10.041, 5.888], [0.976, 9.902, 5.368], [5.645, 8.907, 6.66], [2.952, 1.328, 8.56], [5.987, 0.555, 11.043], [1.026, 1.834, 14.135], [7.311, 7.303, 11.197], [4.237, 7.86, 11.096], [9.107, 3.885, 14.141], [4.916, 2.141, 15.115], [10.476, 7.518, 10.298], [2.338, 2.895, 6.139], [7.715, 3.766, 13.31], [3.67, 6.763, 10.059], [7.42, 6.49, 9.799], [3.351, 7.867, 7.734], [0.69, 3.065, 6.007], [9.98, 10.101, 7.51], [4.397, 5.188, 6.249], [5.05, 10.294, 9.994], [5.909, 9.165, 9.219], [7.544, 6.171, 12.357], [5.934, 4.643, 6.046], [2.359, 10.478, 5.983], [3.961, 5.355, 7.818], [3.424, 9.337, 5.561], [2.252, 0.192, 7.616], [2.692, 1.472, 5.389], [4.458, 0.77, 8.824], [8.807, 7.499, 6.708], [10.143, 7.243, 7.571], [4.354, 6.725, 5.634], [10.4, 3.977, 13.17], [9.615, 5.228, 9.343], [7.449, 4.103, 10.726], [9.003, 0.622, 8.291], [7.481, 0.161, 7.862], [1.08, 0.239, 16.055], [4.642, 5.274, 23.081], [5.792, 3.523, 23.506], [8.552, 8.727, 19.177], [6.561, 3.518, 17.863], [0.854, 7.072, 17.509], [0.869, 10.488, 18.292], [11.042, 3.532, 23.51], [2.181, 10.492, 19.884], [7.214, 9.028, 17.704], [2.53, 3.509, 19.676], [3.35, 3.53, 23.456], [2.887, 6.163, 17.355], [6.113, 5.274, 21.692], [10.385, 1.73, 17.917], [0.509, 7.148, 15.65], [6.112, 8.776, 21.689], [11.039, 10.531, 23.504], [6.256, 0.366, 18.01], [8.597, 10.53, 23.455], [8.639, 8.779, 21.498], [6.113, 1.777, 21.687], [10.034, 3.449, 19.753], [3.347, 10.527, 23.452], [8.411, 4.384, 17.559], [7.721, 1.762, 17.865], [3.391, 1.782, 21.497], [5.399, 2.131, 18.98], [3.39, 8.781, 21.492], [5.737, 2.102, 16.482], [5.789, 10.526, 23.502], [5.787, 7.024, 23.504], [4.43, 3.708, 14.914], [6.764, 8.797, 15.565], [1.978, 10.532, 21.979], [3.603, 1.613, 19.42], [8.64, 5.278, 21.5], [11.038, 7.028, 23.506], [3.479, 1.323, 15.247], [8.595, 7.032, 23.455], [8.06, 10.332, 15.583], [7.231, 3.526, 21.98], [8.926, 1.77, 19.435], [1.981, 3.532, 21.981], [4.62, 10.278, 19.106], [7.835, 6.982, 19.919], [8.642, 1.782, 21.499], [10.39, 8.735, 18.148], [8.599, 3.53, 23.456], [3.478, 5.548, 19.279], [4.64, 8.775, 23.078], [9.89, 8.779, 23.083], [8.972, 5.225, 19.334], [7.227, 7.026, 21.98], [9.893, 5.278, 23.084], [3.346, 7.031, 23.448], [4.645, 1.776, 23.08], [2.126, 7.104, 19.805], [4.447, 5.439, 16.174], [7.228, 10.527, 21.98], [0.862, 8.781, 21.693], [1.57, 3.527, 16.328], [7.418, 3.711, 19.782], [2.426, 8.916, 17.692], [6.44, 5.306, 16.434], [9.894, 1.781, 23.084], [3.549, 8.628, 19.458], [0.863, 1.785, 21.693], [3.391, 5.276, 21.495], [1.976, 7.03, 21.976], [11.028, 5.349, 18.532], [2.496, 1.476, 17.752], [0.861, 5.28, 21.691], [6.881, 0.396, 12.816], [4.671, 4.479, 18.021], [3.151, 9.866, 16.037], [5.707, 1.638, 13.832], [10.137, 7.771, 13.011], [4.997, 7.288, 15.198], [1.012, 3.41, 18.206], [8.158, 7.399, 15.371], [1.848, 1.927, 15.731], [9.102, 2.644, 15.167], [9.1, 6.729, 17.79], [7.36, 10.506, 19.799], [3.289, 5.782, 14.331], [3.851, 4.383, 13.308], [9.71, 7.0, 14.509], [4.72, 7.071, 19.379], [5.815, 7.802, 11.354], [8.851, 0.621, 13.088], [8.187, 5.85, 16.462], [9.872, 10.503, 19.668], [5.113, 9.892, 16.424], [9.619, 0.784, 14.864]]}, "run_times": ["melt and quench of 2 cells with the learned potential PET-MAD, 64 runs (166 atoms): 2,160 to 4,729 s each on 4 vCPUs (Intel Xeon).", "r²SCAN relaxation, 128 runs (166 atoms): 83 to 837 s each on 16 vCPUs (AMD EPYC, Intel Xeon).", "HSE06 single point, 4 runs (166 atoms): 379 to 714 s each on 16 vCPUs (AMD EPYC, Intel Xeon)."]}